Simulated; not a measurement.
{"formula": "Na2WF6", "space_group": "P4_2/mnm", "property": "magnetic ordering temperature, exchange couplings and magnons", "method": {"name": "r²SCAN+U (U = 3 eV on W) fit to collinear orders' energies, with a classical Monte Carlo", "program": "The DFT code and UppASD 6.0.2", "known_error": "On oxides and fluorides with a U it was mostly too low, and came within a quarter of the measured ordering temperature for 7 of 9 in our first test but only 1 of 11 in a second, where it gave 0.1 to 2 times the measured one, and it was far too high for a ferromagnetic iodide."}, "notes": ["These values belong to the calculated collinear order, which may well not be the real one, and another order would have others.", "The couplings are from the energies of collinear orders, with the relaxed crystal held. 10 runs were made, in cells of up to 36 atoms. The k-meshes have 24 to 75 points.", "The Curie–Weiss temperature is much rougher than an ordering temperature, and can have the wrong sign where couplings compete.", "A coupling's neighbours are the number of such pairs that an atom of its first site has, on average.", "With the same couplings, quantum spins S would have mean-field and Curie–Weiss temperatures (S + 1)/S times as large as these classical ones.", "With a U the couplings and magnons may still be too strong. Classical spins order too low, which can hide that in the temperature.", "The values leave out spin–orbit coupling.", "The remaining notes are on the crystal's structure and ground state.", "The gap in r²SCAN+U may be too narrow, but a U on Mo or W can also open a gap in a crystal that is really a metal.", "The magnetic orders were compared without spin–orbit coupling, which is strong on W, and can change which is lowest.", "r²SCAN+U can choose the wrong magnetic order, or give one to a crystal that really has none."], "caution": "The crystal's structure or ground state is in some doubt; see the notes after the results.", "values": {"curie_temperature_K": 0.86, "mean_field_temperature_K": 1.3, "curie_weiss_temperature_K": 1.3, "model_keeps_the_order": true, "magnon_bandwidth_meV": 0.64, "spin_wave_stiffness_meV_Å2": 1.3, "exchange_stiffness_pJ_per_m": 0.01, "mean_spins_with_what_they_induce_μB": {"W": 2.0}, "chief_couplings": [{"pair": "W–W", "distance_Å": 4.97, "neighbours": 4, "J_meV": 0.07}, {"pair": "W–W", "distance_Å": 6.23, "neighbours": 8, "J_meV": 0.01}, {"pair": "W–W", "distance_Å": 7.03, "neighbours": 2, "J_meV": -0.01}]}, "structure": {"cell": {"a": 4.969, "c": 10.298}, "sites": [["Na", "4e", 0, 0, 0.3353], ["W", "2a", 0, 0, 0], ["F", "4f", 0.2791, 0.2791, 0], ["F", "8j", 0.3187, 0.3187, 0.3514]], "relaxed_in": "r²SCAN+U (U = 3 eV on W)", "starting_structure": "a calculated one from the Alexandria database"}, "ground_state": {"method": "r²SCAN+U", "program": "dft", "energy_above_hull_meV_per_atom": 0, "magnetic_order": "ferromagnetic", "kind_of_order_is_decided_in_this_method": false}, "notes_on_the_results": {"notes": ["They are fitted to E = −Σ J e·e over pairs of unit vectors, so a positive J favours parallel spins. There are 3 couplings, out to 7.0 Å, which take in those of longer bonds. The fit has no separate term for one bond within that reach, at 7.03 Å, so its coupling is either missing or taken in by others. The fit misses the energies by 0.00 meV per spin, where those energies span 0.32 meV per spin.", "All of one atom's couplings add up to: W +0.33 meV.", "In the model this order is stable against every small turn, so no spiral, canting or other order lies lower.", "The magnons are from linear spin-wave theory without anisotropy. Their stiffness is the geometric mean of three principal values that run from 0.69 to 1.7 meV Å².", "The remaining notes are on the crystal's structure and ground state.", "The lowest calculated mixture of competing phases rests on the fitted energy of W, with which that metal's compounds are usually off by 0.1 eV for each of its atoms, and seldom by over 0.3. Alloys and other metal-rich compounds of W are left out in r²SCAN+U, and one of them might lower the mixture.", "The magnetic order is undecided, since the lowest states are too close to rank with confidence."]}, "run_times": {"this_property": ["r²SCAN+U single point, 2 runs (18 atoms, 75 k-points, spin-polarised): 11 to 21 s each on 4 vCPUs.", "r²SCAN+U single point, 8 runs (36 atoms, spin-polarised): from 7 s (24 k-points) to 18 s (36 k-points) on 16 vCPUs, summing to 1.7 min.", "UppASD, classical Heisenberg Monte Carlo temperature scan with the model's ground state and spin waves (2 spins and 14 couplings per cell, supercells of some thousands of spins): 16 s on 16 vCPUs (Intel Xeon).", "Together these used 34 vCPU-minutes."]}}